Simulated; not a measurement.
{"formula": "YCu2Ga3", "space_group": "P6/mmm", "property": "electric field gradients and quadrupole couplings", "method": {"name": "r²SCAN", "program": "dft", "known_error": "In our tests on 74 crystals, 83 quadrupole couplings of various elements lay typically 10% from the measured ones, and within 25% four times in five, though small ones can be far off."}, "notes": ["The gradients are for atoms at rest. Vzz is the tensor's principal value of largest size. A coupling is the size of eQVzz/h, for the isotope's tabulated quadrupole moment Q (Stone, IAEA, INDC(NDS)-0833, 2021)."], "caution": "Some of these results are doubtful; see the notes after them.", "structure": {"cell": {"a": 5.269, "c": 4.025}, "sites": [["Y", "1a", 0, 0, 0], ["Cu", "2c", "1/3", "2/3", 0], ["Ga", "3g", 0.5, 0, 0.5]], "relaxed_in": "r²SCAN", "starting_structure": "a calculated one from the Alexandria database"}, "values": {"sites": {"Y": {"Vzz_1e21_V_per_m2": 4.13, "asymmetry": 0.0}, "Cu": {"Vzz_1e21_V_per_m2": -0.45, "asymmetry": 0.0, "Vzz_axis": "along c", "isotope": "63Cu", "quadrupole_coupling_size_MHz": 2.42, "highest_NQR_line_MHz": 1.21}, "Ga": {"Vzz_1e21_V_per_m2": -3.93, "asymmetry": 0.51, "isotope": "69Ga", "quadrupole_coupling_size_MHz": 16.2, "highest_NQR_line_MHz": 8.46}}}, "ground_state": {"method": "r²SCAN", "program": "dft", "energy_above_hull_meV_per_atom": 48, "magnetic_order": "none"}, "notes_on_the_results": {"notes": ["By Löwdin's projections, Cu's d orbitals hold 9.70 electrons, and dxy + dx²−y² − (dxz + dyz)/2 − dz² is +0.04, with z along the axis of Vzz. These counts move charge from anions to cations, so they compare only between sites with like neighbours, and to about 0.03 electron. A positive imbalance makes Vzz more positive, but uneven p orbitals, which aren't counted, often outweigh it.", "At Y and Ga, a coarser mesh of k-points may change the gradient by up to a quarter, or by 0.04 × 10²¹ V/m² where it is small.", "The remaining notes are on the crystal's structure and ground state.", "Another structure of this formula, one from Alexandria in space group C2/m, lies 14 meV per atom below the crystal."]}, "run_times": {"this_property": ["r²SCAN single point with electric field gradients, 2 runs (6 atoms): 22 s (2,304 k-points) and 53 s (5,120 k-points) on 4 vCPUs (Intel Xeon).", "r²SCAN single point (6 atoms, 1,200 k-points): 26 s on 4 vCPUs (Intel Xeon).", "Together these used 6.7 vCPU-minutes."]}}